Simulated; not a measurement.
{"material": "amorphous SiO₂/largely crystalline HfO₂ with an oxide layer of 75% Ga and 25% Al", "family": "dipole layers between amorphous silica and largely crystalline hafnia", "design": {"dopant": "Al", "codopant": "Ga", "share": 75}, "added_cations_1e14_per_cm2": {"Al": 1.81, "Ga": 5.44}, "method": "Learned potentials made this structure. NEP89 quenched the two films, and PET-MAD relaxed them, and then, with every mass set to 25 u, melted the middle of the stack at 5000 K, held it at 3200 K for 4.5 ps, cooled it to 1400 K in 9 ps and then to 100 K, and relaxed it. r²SCAN at 500 eV (PAW, Γ point, dipole correction) then relaxed it for up to 12 steps, towards 0.12 eV/Å. Atoms tagged 0 stayed where the potentials put them, and those tagged 2 moved as one body. The undoped stacks' and crystalline oxides' values were calculated beforehand in the DFT code, with the same PAW files. A threshold shift is the vacuum step of a blank, which is the same stack with a layer of HfO₂, less this stack's.", "check_against_measurements": "This method missed its check: for six elements, differences between mean shifts were 0.32 V off, where 0.25 was allowed and predicting no change gives 0.44. That supports a large change's direction, and not its size. The other quantities are unchecked. Measured with Al alone, in other stacks: +40 mV for each 10¹⁴/cm² (Suarez-Segovia et al., IEEE Electron Device Letters), and +0.12 V for 0.56 nm of its oxide (Zheng et al., IEEE Transactions on Electron Devices, 2022). No measured shift was compared for Ga.", "limits": "There is no silicon channel, gate metal or fixed charge, and the layer was put at the interface by hand. The potentials have no explicit long-range electrostatics. PET-MAD's energies favour large dipoles more than r²SCAN's do, so it probably exaggerates differences between layers. The slab's free faces can set its gap. The melt's height is fixed by an assumed volume for each oxide, which the added thickness mostly repeats.", "note": "This is one small glass. Its step scatters from glass to glass by 0.6 to 1.2 V, depending on the layer, so only the mean of many is a prediction. A state's shares are as the DFT code divides it among the atoms, and another division would give other shares.", "zero_of_the_shifts": "The blank only adds HfO₂ to HfO₂, which should shift nothing, yet its vacuum step lies 0.26 ± 0.05 V from that of the stack with no layer, for an unknown cause. So the zero of these shifts is unsure by about that much, and those from the blank were mostly more negative than the measured ones.", "threshold_shift_of_all_cells_V": {"mean": 0.098, "standard_error": 0.073, "cells": 128, "mean_from_the_stack_with_no_layer": 0.363}, "r2SCAN": {"vacuum_step_hafnia_less_silica_eV": -0.139, "slab_gap_eV": 3.256, "highest_filled_state_shares": {"Si": 0.02, "O": 0.95, "Hf": 0.03, "Al": 0.0, "Ga": 0.01}, "lowest_empty_state_shares": {"Si": 0.44, "O": 0.55, "Hf": 0.0, "Al": 0.0, "Ga": 0.01}, "threshold_shift_V": -1.836, "largest_force_left_eV_per_angstrom": 0.671, "dopants": {"Al": {"effective_coordination_number": 3.88, "oxygen_bond_angstrom": 1.758, "share_of_its_oxygens_on_Si": 0.29, "share_of_its_oxygens_on_Hf": 0.29}, "Ga": {"effective_coordination_number": 4.07, "oxygen_bond_angstrom": 1.881, "share_of_its_oxygens_on_Si": 0.48, "share_of_its_oxygens_on_Hf": 0.48}}, "Si_O_Si_bridges": 40, "oxygens_on_one_Si": 15, "O_O_bonds": 0}, "structure_from_the_learned_potentials": {"cell_angstrom": [10.5, 10.5, 29.0], "elements": "Si Si O O O Si O Si Si O O Si O O Si O O O O O O Si O O Si Si Si Si O O O Si O O O O Si O Si O O O O O Si O O O Si O O Si O Si O O Si O O O Si O Si O O O O O Si O Si O O O O Hf O Hf O Hf O O Hf O Hf Hf O O Hf O O O Hf O Hf O Hf O O O Hf O Hf O Hf Hf O Hf O O O O O O O O O O O O Hf O O O O Hf Hf O O Hf O O O Hf Hf Hf O Hf O O Hf O O O O Al O O O Al Ga Ga O Ga Ga O O O O O O O Ga Ga", "tags": "01101100010001111011011010111101100111011111110010010011101000001100010021211111222212222112121221111122111221211121212122121212122221222111221111111111111111111111", "positions_angstrom": [[5.265, 9.789, 6.393], [7.955, 5.375, 9.204], [2.548, 10.03, 16.429], [4.364, 3.748, 6.798], [8.668, 5.086, 10.581], [3.979, 10.059, 15.656], [2.082, 4.79, 7.449], [4.171, 7.804, 8.407], [0.012, 1.104, 7.12], [4.634, 9.87, 11.504], [4.382, 6.175, 8.126], [0.307, 8.926, 6.129], [2.952, 1.602, 7.603], [6.919, 2.036, 17.875], [9.004, 9.281, 11.162], [10.444, 5.871, 15.263], [0.534, 3.535, 13.993], [5.263, 8.869, 7.771], [9.463, 2.518, 10.418], [8.146, 0.06, 10.514], [6.665, 4.502, 8.919], [4.439, 8.262, 11.5], [1.775, 2.936, 9.339], [0.81, 10.486, 6.232], [8.272, 1.579, 11.053], [8.231, 9.89, 6.366], [2.518, 8.84, 13.403], [6.971, 7.973, 13.182], [2.96, 3.994, 12.734], [8.478, 1.518, 12.644], [0.596, 0.721, 8.618], [1.385, 3.482, 12.655], [1.29, 1.975, 12.117], [3.448, 6.298, 5.757], [4.139, 8.991, 5.467], [7.112, 1.296, 15.289], [3.478, 0.49, 11.557], [6.957, 2.474, 10.715], [2.056, 1.378, 8.936], [3.067, 7.826, 12.267], [9.327, 8.248, 9.922], [8.222, 8.301, 12.175], [5.389, 9.522, 16.366], [4.003, 10.119, 18.438], [9.99, 4.038, 10.476], [2.42, 10.354, 12.654], [1.498, 8.148, 5.338], [10.365, 4.466, 8.925], [0.786, 6.375, 16.523], [6.758, 9.815, 5.707], [2.825, 8.132, 7.548], [5.917, 3.328, 9.862], [8.307, 6.558, 8.218], [2.994, 7.885, 5.94], [4.169, 7.852, 9.974], [2.831, 0.573, 10.073], [4.399, 3.403, 12.26], [8.932, 0.849, 6.757], [9.055, 9.047, 16.091], [9.318, 9.075, 5.439], [3.603, 5.219, 7.018], [0.397, 2.699, 7.01], [4.455, 2.186, 7.405], [5.073, 0.924, 6.568], [4.829, 4.05, 10.796], [0.583, 4.44, 11.55], [5.297, 2.321, 8.804], [10.45, 8.149, 7.547], [1.056, 3.74, 8.118], [5.748, 7.606, 12.121], [9.045, 8.014, 8.376], [8.076, 9.159, 7.798], [2.044, 5.736, 23.603], [2.252, 4.714, 19.887], [9.04, 5.736, 23.599], [5.529, 2.241, 16.295], [5.526, 7.162, 19.848], [2.305, 8.88, 18.151], [5.552, 1.845, 20.011], [7.276, 0.681, 19.521], [9.033, 2.927, 23.659], [2.039, 0.486, 23.609], [0.291, 1.778, 23.237], [0.295, 0.524, 21.653], [8.936, 3.225, 18.223], [9.046, 9.615, 22.139], [9.045, 0.487, 23.61], [0.29, 3.25, 21.85], [3.792, 7.026, 23.235], [6.82, 9.268, 14.09], [7.06, 6.623, 14.065], [5.542, 8.176, 23.662], [7.298, 6.054, 19.546], [5.537, 0.485, 23.595], [8.994, 8.495, 18.227], [7.3, 0.519, 21.652], [2.043, 4.363, 22.131], [9.001, 4.635, 20.025], [4.229, 2.812, 17.928], [10.171, 6.655, 17.72], [3.67, 6.261, 19.617], [5.876, 9.74, 20.037], [9.037, 4.361, 22.133], [7.278, 5.772, 21.653], [0.238, 5.816, 19.529], [3.652, 1.067, 19.66], [7.246, 4.476, 18.248], [5.535, 4.366, 22.135], [2.044, 2.928, 23.66], [9.053, 7.152, 19.811], [2.042, 8.178, 23.661], [0.174, 0.582, 14.809], [1.9, 1.961, 19.242], [10.087, 1.41, 17.64], [7.296, 8.496, 21.85], [8.986, 9.851, 19.924], [5.537, 5.734, 23.613], [7.393, 9.908, 17.85], [3.78, 0.517, 21.648], [1.755, 2.566, 16.324], [5.543, 9.607, 22.132], [5.534, 2.926, 23.66], [1.867, 7.251, 19.53], [3.793, 8.492, 21.842], [8.941, 1.908, 19.766], [3.787, 1.776, 23.229], [2.167, 3.568, 17.872], [3.789, 3.24, 21.834], [5.327, 4.718, 19.982], [7.291, 7.025, 23.237], [0.295, 8.496, 21.84], [0.296, 5.773, 21.648], [7.284, 3.246, 21.84], [0.194, 0.63, 19.423], [0.295, 7.03, 23.231], [2.044, 9.614, 22.133], [3.796, 5.769, 21.651], [5.61, 8.641, 18.35], [9.432, 3.217, 16.116], [0.33, 9.482, 18.175], [7.288, 1.78, 23.231], [9.047, 8.176, 23.662], [3.892, 7.532, 17.976], [5.73, 3.584, 13.186], [10.31, 9.965, 11.743], [9.756, 4.361, 14.822], [8.191, 4.095, 13.975], [2.032, 10.026, 19.994], [4.301, 1.103, 15.256], [0.189, 1.908, 16.041], [7.526, 2.37, 13.886], [0.323, 9.244, 15.508], [5.827, 4.036, 15.708], [0.562, 0.527, 12.976], [7.303, 9.867, 15.748], [3.748, 9.015, 14.418], [2.014, 5.454, 17.082], [4.215, 1.822, 12.013], [0.238, 4.074, 18.382], [1.018, 8.681, 13.887], [1.364, 7.889, 16.382], [7.227, 7.383, 17.956], [5.816, 3.341, 18.908], [6.542, 4.951, 14.314]]}, "structure_after_r2SCAN": {"cell_angstrom": [10.5, 10.5, 29.0], "elements": "Si Si O O O Si O Si Si O O Si O O Si O O O O O O Si O O Si Si Si Si O O O Si O O O O Si O Si O O O O O Si O O O Si O O Si O Si O O Si O O O Si O Si O O O O O Si O Si O O O O Hf O Hf O Hf O O Hf O Hf Hf O O Hf O O O Hf O Hf O Hf O O O Hf O Hf O Hf Hf O Hf O O O O O O O O O O O O Hf O O O O Hf Hf O O Hf O O O Hf Hf Hf O Hf O O Hf O O O O Al O O O Al Ga Ga O Ga Ga O O O O O O O Ga Ga", "tags": "01101100010001111011011010111101100111011111110010010011101000001100010021211111222212222112121221111122111221211121212122121212122221222111221111111111111111111111", "positions_angstrom": [[5.265, 9.789, 6.393], [7.893, 5.422, 9.227], [2.619, 10.174, 16.535], [4.364, 3.748, 6.798], [8.638, 5.16, 10.58], [4.07, 10.196, 15.799], [2.082, 4.79, 7.449], [4.171, 7.804, 8.407], [0.012, 1.104, 7.12], [4.648, 10.023, 11.48], [4.382, 6.175, 8.126], [0.307, 8.926, 6.129], [2.952, 1.602, 7.603], [7.0, 2.311, 18.092], [9.035, 9.358, 11.22], [10.36, 6.088, 15.548], [0.682, 3.918, 14.089], [5.263, 8.869, 7.771], [9.367, 2.589, 10.502], [8.135, 0.172, 10.745], [6.665, 4.502, 8.919], [4.435, 8.416, 11.502], [1.775, 2.937, 9.327], [0.81, 10.486, 6.232], [8.225, 1.698, 11.304], [8.231, 9.89, 6.366], [2.603, 9.07, 13.517], [6.996, 8.057, 13.178], [2.82, 4.175, 12.53], [8.561, 1.662, 12.877], [0.596, 0.721, 8.618], [1.305, 3.634, 12.665], [1.11, 2.092, 12.281], [3.448, 6.298, 5.757], [4.139, 8.991, 5.467], [7.256, 1.3, 15.523], [3.526, 0.674, 11.616], [6.88, 2.54, 10.862], [2.056, 1.378, 8.936], [3.085, 8.053, 12.348], [9.298, 8.366, 9.912], [8.282, 8.333, 12.205], [5.476, 9.6, 16.504], [4.014, 10.409, 18.536], [9.925, 4.091, 10.48], [2.501, 10.577, 12.764], [1.498, 8.148, 5.338], [10.365, 4.466, 8.925], [0.759, 6.608, 16.758], [6.758, 9.815, 5.707], [2.825, 8.132, 7.548], [5.896, 3.333, 9.883], [8.307, 6.558, 8.218], [2.994, 7.885, 5.94], [4.126, 7.932, 9.981], [2.816, 0.686, 10.151], [4.29, 3.662, 12.166], [8.932, 0.849, 6.757], [9.031, 9.232, 16.293], [9.318, 9.075, 5.439], [3.603, 5.219, 7.018], [0.397, 2.699, 7.01], [4.455, 2.186, 7.405], [5.073, 0.924, 6.568], [4.713, 4.099, 10.623], [0.479, 4.538, 11.552], [5.297, 2.321, 8.804], [10.45, 8.149, 7.547], [1.056, 3.74, 8.118], [5.772, 7.781, 12.087], [9.045, 8.014, 8.376], [8.076, 9.159, 7.798], [2.042, 6.077, 23.838], [2.228, 5.01, 20.099], [9.038, 6.077, 23.835], [5.699, 2.373, 16.431], [5.54, 7.484, 20.09], [2.317, 9.143, 18.319], [5.526, 2.196, 20.154], [7.274, 0.987, 19.764], [9.031, 3.268, 23.894], [2.036, 0.827, 23.844], [0.289, 2.119, 23.472], [0.292, 0.865, 21.889], [8.943, 3.498, 18.502], [9.044, 9.956, 22.375], [9.042, 0.828, 23.846], [0.288, 3.592, 22.086], [3.79, 7.367, 23.471], [6.883, 9.339, 14.118], [7.091, 6.705, 14.032], [5.539, 8.517, 23.898], [7.315, 6.348, 19.776], [5.535, 0.827, 23.831], [9.0, 8.79, 18.488], [7.297, 0.86, 21.888], [2.04, 4.705, 22.367], [9.023, 4.924, 20.232], [4.316, 3.237, 17.925], [10.188, 6.941, 17.972], [3.685, 6.554, 19.855], [5.759, 10.124, 20.279], [9.035, 4.702, 22.369], [7.276, 6.113, 21.888], [0.265, 6.092, 19.748], [3.709, 1.273, 19.877], [7.27, 4.777, 18.458], [5.532, 4.707, 22.371], [2.042, 3.269, 23.895], [9.064, 7.457, 20.055], [2.04, 8.519, 23.896], [0.134, 0.769, 14.986], [1.996, 2.23, 19.425], [10.122, 1.743, 17.878], [7.294, 8.838, 22.086], [9.038, 10.175, 20.167], [5.535, 6.075, 23.849], [7.384, 10.163, 18.199], [3.778, 0.858, 21.883], [1.763, 2.814, 16.512], [5.54, 9.948, 22.367], [5.532, 3.267, 23.895], [1.873, 7.54, 19.73], [3.791, 8.834, 22.078], [8.962, 2.223, 20.008], [3.784, 2.118, 23.464], [2.219, 3.823, 18.044], [3.787, 3.581, 22.07], [5.329, 5.022, 20.185], [7.289, 7.366, 23.472], [0.292, 8.838, 22.076], [0.294, 6.114, 21.884], [7.282, 3.587, 22.076], [0.232, 0.912, 19.654], [0.292, 7.371, 23.466], [2.041, 9.955, 22.369], [3.794, 6.11, 21.887], [5.631, 8.924, 18.596], [9.408, 3.239, 15.974], [0.344, 9.802, 18.343], [7.285, 2.121, 23.467], [9.045, 8.517, 23.898], [3.906, 7.811, 18.211], [5.435, 4.235, 13.085], [10.382, 9.983, 11.795], [9.832, 4.631, 14.85], [8.354, 4.23, 13.906], [2.059, 10.302, 20.196], [4.424, 1.237, 15.444], [0.257, 2.054, 16.258], [8.28, 2.436, 14.518], [0.304, 9.428, 15.681], [6.261, 4.0, 15.665], [0.57, 0.541, 13.092], [7.305, 9.917, 15.784], [3.843, 9.197, 14.519], [2.013, 5.715, 17.282], [4.221, 2.023, 12.082], [0.234, 4.355, 18.505], [1.083, 9.014, 14.027], [1.336, 8.111, 16.542], [7.25, 7.655, 18.204], [5.8, 3.676, 19.035], [6.642, 4.994, 14.155]]}, "run_times": ["melt and quench of 2 cells with the learned potential PET-MAD, 64 runs (164 atoms): 2,758 to 4,999 s each on 4 vCPUs (AMD EPYC, Intel Xeon).", "r²SCAN relaxation, 128 runs (164 atoms): 114 to 558 s each on 16 vCPUs (AMD EPYC, Intel Xeon).", "HSE06 single point, 4 runs (164 atoms): 427 to 525 s each on 16 vCPUs (AMD EPYC)."]}